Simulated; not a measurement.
{"formula": "Ca2Bi2O2S3", "space_group": "C2/m", "property": "electric field gradients and quadrupole couplings", "method": {"name": "r²SCAN", "program": "dft", "known_error": "In our tests on 74 crystals, 83 quadrupole couplings of various elements lay typically 10% from the measured ones, and within 25% four times in five, though small ones can be far off."}, "notes": ["The gradients are for atoms at rest. Vzz is the tensor's principal value of largest size. A coupling is the size of eQVzz/h, for the isotope's tabulated quadrupole moment Q (Stone, IAEA, INDC(NDS)-0833, 2021, and for Bi arXiv:2503.19488). A site's number counts its element's sites in the structure's order. The gradients are calculated with harder PAW data than usual, which can change the gradients at elements other than Bi by about a tenth.", "Spin–orbit coupling is left out, which can move the gradients at and beside Bi. In our tests it moved some heavy elements' by next to nothing, and Bi's in Bi₂Se₃ by over half.", "The remaining notes are on the crystal's structure and ground state.", "Without spin–orbit coupling, the gap in r²SCAN of a compound of Pb, Bi or Po can be far wider than the real one, as it is in PbTe and Bi₂Te₃.", "With spin–orbit coupling a gap in r²SCAN is usually too narrow, so it needn't be nearer the real one than the gap without."], "structure": {"cell": {"a": 12.805, "b": 3.916, "c": 9.927, "beta": 127.9}, "sites": [["Ca", "4i", 0.1068, 0, 0.361], ["Bi", "4i", 0.292, 0, 0.8559], ["O", "4i", 0.2901, 0, 0.6406], ["S", "2a", 0, 0, 0], ["S", "4i", 0.3955, 0, 0.2637]], "relaxed_in": "r²SCAN", "starting_structure": "a calculated one, made by putting other elements into a structure from the Materials Project or the Crystallography Open Database and relaxing it with the learned potential PET-OMat"}, "values": {"sites": {"Ca": {"Vzz_1e21_V_per_m2": 3.08, "asymmetry": 0.09, "isotope": "43Ca", "quadrupole_coupling_size_MHz": 3.04, "highest_NQR_line_MHz": 0.65}, "Bi": {"Vzz_1e21_V_per_m2": -25.5, "asymmetry": 0.18, "Vzz_axis": "towards a neighbouring O", "isotope": "209Bi", "quadrupole_coupling_size_MHz": 261, "highest_NQR_line_MHz": 43.3}, "O": {"Vzz_1e21_V_per_m2": 7.06, "asymmetry": 0.15, "isotope": "17O", "quadrupole_coupling_size_MHz": 4.37, "highest_NQR_line_MHz": 1.3}, "S1": {"Vzz_1e21_V_per_m2": -7.49, "asymmetry": 0.57, "isotope": "33S", "quadrupole_coupling_size_MHz": 12.6, "highest_NQR_line_MHz": 6.62}, "S2": {"Vzz_1e21_V_per_m2": -6.28, "asymmetry": 0.13, "isotope": "33S", "quadrupole_coupling_size_MHz": 10.5, "highest_NQR_line_MHz": 5.28}}}, "ground_state": {"method": "r²SCAN", "program": "dft", "energy_above_hull_meV_per_atom": 13, "magnetic_order": "none"}, "notes_on_the_results": {"notes": ["By Löwdin's projections, Bi's p orbital along the axis of Vzz holds 0.66 electrons, and the two across it 0.69 each on average. These counts move charge from anions to cations, so they compare only between sites with like neighbours, and to about 0.03 electron. In our tests an imbalance of under 0.2 electron followed the gradient poorly."]}, "run_times": {"this_property": ["r²SCAN single point with electric field gradients (9 atoms, 200 k-points, 800 eV cutoff): 31 s on 4 vCPUs (AMD EPYC).", "r²SCAN single point (9 atoms, 200 k-points): 15 s on 4 vCPUs (AMD EPYC).", "Together these used 3.1 vCPU-minutes."]}}